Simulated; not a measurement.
{"formula": "Ba2NdSbO6", "space_group": "R-3", "property": "phonon spectrum", "method": {"name": "harmonic phonons by finite displacements in r²SCAN", "program": "Our DFT code for the forces and phonopy 4.13 for the interpolation, with our own scripts for the force constants and sums", "known_error": "In our tests of r²SCAN on insulators without moments, the highest optical frequency at Γ, without any longitudinal shift, was typically 1.3% from the measured one (91 crystals) and the entropy at 298 K 1.2% (62), with nine in ten within about 6 and 4%, but one soft polar mode was 30% too low."}, "notes": ["The force constants are from frozen waves at 4 distinct wavevectors, on a superlattice that is at least 12 Å across.", "The LO–TO splitting is from Born charges and ε∞ found by perturbation theory in our DFT code with r²SCAN.", "The sums over the modes are given whether or not the crystal survives to each temperature, and leave out anharmonicity and thermal expansion.", "The sums also lack the part of the 4f electrons that are held in the core.", "An instability between the calculated wavevectors could be missed, as could a weak one to a uniform strain.", "The Debye temperature is that of a Debye spectrum with the same mean frequency, and can lie far from the usual one, which rests on the sound waves.", "Wavevectors q are in the reciprocal axes of the conventional cell.", "Our tests of these vibrations against measurement had no crystal with a partly filled 4f shell in the core.", "The values leave out spin–orbit coupling.", "The remaining notes are on the crystal's structure and ground state.", "Nd is calculated as trivalent, with its 4f electrons held in the core, so their moment and levels are left out. Its PAW file is pslibrary's, regenerated with an added f projector that was set by agreement with VASP.", "The gap in r²SCAN is usually too narrow, but the 4f levels that are left out, above all Pr's and Tb's, can really lie inside a wide gap, and make the real one narrower still.", "The ground state's values with spin–orbit coupling are our DFT code's without it, plus the changes that VASP finds in r²SCAN, since our DFT code can't add it with our PAW files that hold 4f electrons in the core."], "caution": "Some of these results are doubtful; see the notes after them.", "values": {"has_imaginary_modes": false, "highest_frequency_cm-1": 741, "optical_frequencies_at_gamma_cm-1": [28, 28, 90, 94, 106, 106, 111, 111, 138, 182, 187, 187, 225, 225, 261, 318, 325, 325, 357, 369, 369, 567, 567, 593, 598, 598, 741], "frequencies_at_zone_boundary_cm-1": {"q = (0, 1/2, 1)": [59, 67, 71, 78, 82, 91, 106, 109, 128, 130, 173, 176, 185, 191, 198, 243, 252, 270, 327, 338, 344, 351, 406, 429, 569, 591, 593, 596, 689, 726], "q = (1/2, 0, 1/2)": [59, 71, 75, 77, 82, 92, 94, 121, 135, 151, 152, 174, 176, 185, 187, 216, 261, 279, 328, 335, 340, 352, 403, 422, 529, 533, 617, 619, 718, 729], "q = (0, 0, 3/2)": [75, 75, 77, 88, 88, 88, 120, 120, 148, 148, 149, 175, 175, 181, 183, 250, 259, 259, 337, 337, 350, 350, 389, 408, 533, 533, 619, 619, 716, 729]}, "dispersion_cm-1": {"(ζ, 0, 0)": {"ζ = 0": [0, 0, 0, 28, 28, 90, 94, 106, 106, 111, 130, 138, 182, 187, 222, 225, 242, 261, 318, 325, 357, 369, 369, 420, 567, 567, 593, 598, 697, 741], "ζ = 3/4*": [65, 69, 77, 82, 89, 96, 111, 114, 129, 147, 151, 165, 175, 188, 195, 237, 264, 265, 324, 331, 349, 357, 399, 414, 533, 568, 589, 623, 711, 729], "ζ = 3/2": [59, 67, 71, 78, 82, 91, 106, 109, 128, 130, 173, 176, 185, 191, 198, 243, 252, 270, 327, 338, 344, 351, 406, 429, 569, 591, 593, 596, 689, 726]}, "(ζ, ζ, 0)": {"ζ = 0": [0, 0, 0, 28, 28, 90, 94, 106, 106, 111, 130, 138, 182, 187, 222, 225, 242, 261, 318, 325, 357, 369, 369, 420, 567, 567, 593, 598, 697, 741], "ζ = 1/3*": [64, 69, 74, 75, 80, 96, 114, 123, 132, 143, 159, 168, 175, 183, 197, 239, 256, 279, 331, 333, 338, 351, 415, 417, 538, 576, 591, 614, 714, 720], "ζ = 1/2": [59, 67, 71, 78, 82, 91, 106, 109, 128, 130, 173, 176, 185, 191, 198, 243, 252, 270, 327, 338, 344, 351, 406, 429, 569, 591, 593, 596, 689, 726]}, "(0, 0, ζ)": {"ζ = 0": [0, 0, 0, 28, 28, 90, 106, 106, 111, 111, 124, 138, 187, 187, 225, 225, 232, 265, 325, 325, 357, 369, 369, 404, 567, 567, 598, 598, 694, 741], "ζ = 3/4*": [51, 51, 79, 82, 82, 90, 104, 104, 119, 124, 124, 151, 185, 185, 218, 243, 243, 257, 326, 326, 364, 364, 372, 408, 546, 546, 612, 612, 701, 739], "ζ = 3/2": [75, 75, 77, 88, 88, 88, 120, 120, 148, 148, 149, 175, 175, 181, 183, 250, 259, 259, 337, 337, 350, 350, 389, 408, 533, 533, 619, 619, 716, 729]}}, "density_of_states": {"bin_width_cm-1": 40, "percent_of_modes": [0, 12, 14, 10, 12, 3, 8, 0, 12, 2, 5, 0, 0, 4, 5, 4, 0, 4, 3]}, "mean_frequency_cm-1": 284, "mean_frequency_by_element_cm-1": {"Ba": 93, "Nd": 158, "Sb": 246, "O": 375}, "debye_temperature_of_the_mean_frequency_K": 544, "widest_gap_cm-1": 100, "branch_groups": [{"branches": 18, "range_cm-1": [0, 281], "kinetic_energy_percent": {"O": 41, "Ba": 33, "Nd": 16, "Sb": 10}}, {"branches": 6, "range_cm-1": [318, 429], "kinetic_energy_percent": {"O": 81, "Sb": 17}}, {"branches": 4, "range_cm-1": [529, 623], "kinetic_energy_percent": {"O": 97}}, {"branches": 2, "range_cm-1": [689, 741], "kinetic_energy_percent": {"O": 97}}], "zero_point_energy_meV_per_atom": 52.8, "vibrational_free_energy_meV_per_atom": {"50 K": 52, "100 K": 49, "200 K": 35, "298 K": 12, "600 K": -97, "1000 K": -299}, "vibrational_entropy_J_per_K_mol_atoms": {"50 K": 2.8, "100 K": 8.6, "200 K": 18.7, "298 K": 26.4, "600 K": 42.0, "1000 K": 54.3}, "isochoric_heat_capacity_J_per_K_mol_atoms": {"50 K": 5.6, "100 K": 11.4, "200 K": 17.6, "298 K": 20.6, "600 K": 23.6, "1000 K": 24.4}, "isochoric_specific_heat_at_298_K_J_per_g_K": 0.324, "mean_on_site_force_constant_N_per_m": {"Ba": 85, "Nd": 256, "Sb": 572, "O": 169}, "rms_displacement_along_one_axis_at_298_K_Å": null, "rms_displacement_along_one_axis_at_0_K_Å": null, "rms_displacement_by_axis_at_298_K_Å": null}, "structure": {"cell": {"a": 6.087, "c": 14.798}, "sites": [["Ba", "6c", 0, 0, 0.251], ["Nd", "3a", 0, 0, 0], ["Sb", "3b", 0, 0, 0.5], ["O", "18f", 0.0273, 0.4727, 0.2443]], "relaxed_in": "r²SCAN", "starting_structure": "a calculated one from the Materials Project"}, "ground_state": {"method": "r²SCAN", "program": "our DFT code", "energy_above_hull_meV_per_atom": 0, "magnetic_order_without_4f_moments": "none"}, "notes_on_the_results": {"notes": ["No mode is imaginary at the wavevectors that were calculated. Between them the interpolation dips to 7i cm⁻¹ in a few modes, which is probably its own error.", "The optical frequencies at Γ are without the shift of the longitudinal modes, which takes none above the highest.", "The zone's boundary is listed only where a wave doubles the cell. The softest mode there has 63% of its kinetic energy on Ba and 37% on O. O moves furthest.", "The displacements are unsettled and may be far off, and the sums at 50 to 200 K are less sure than the rest, since they rest on the longest waves, which the interpolation makes too soft.", "The dispersion's lines are in the reciprocal axes of the conventional cell, and run from Γ up to the wave that doubles the primitive cell. A point with * is interpolated, which is least sure for the lowest branches, and can make a real mode imaginary. At ζ = 0 the longitudinal modes have their shift for that direction. Here the interpolation may well make the lowest modes too soft."]}, "run_times": {"this_property": ["Our DFT code, r²SCAN single point, 51 runs: from 10 s (10 atoms, 4×4×4 k-mesh) to 45 s (20 atoms, 32 k-points) on 4 vCPUs (AMD EPYC), summing to 28 min.", "Our DFT code, r²SCAN DFPT permittivity and Born charges with their ground state (10 atoms, 4×4×4 k-mesh, 4×4×4 k-mesh for the field's response in a reduced basis, 8×8×8 k-mesh for the sum of the electric susceptibility): 58 s on 16 vCPUs (AMD EPYC).", "phonopy, phonon spectrum and thermal properties from given force constants (10 atoms): 2 s on 4 vCPUs (Intel Xeon).", "phonopy, phonon density of states from given force constants (10 atoms): 2 s on 4 vCPUs (Intel Xeon).", "phonopy, phonon dispersion from given force constants (10 atoms): 3 s on 4 vCPUs (Intel Xeon).", "Together these used 2.1 vCPU-hours."]}}